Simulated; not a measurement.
{"formula": "Ba2IrZnN", "space_group": "P4/mmm", "property": "plasma frequency and Fermi velocity", "method": {"name": "r²SCAN+rVV10", "program": "The DFT code and BoltzTraP2 26.3.1", "known_error": "In our tests on 28 metals, its plasma frequencies missed the measured ones by 13% in the median and were mostly too high, most of all in the magnets Fe and FeSn, at 1.7 and 2.6 times the measured."}, "notes": ["BoltzTraP2 interpolated the bands from 405 irreducible k-points. The sums over the Fermi surface are at 300 K, without spin–orbit coupling. The plasma frequency is Drude's, unscreened. All electrons are taken to have one mean free path λ, which isn't calculated. Correlations that make electrons heavier are left out."], "structure": {"cell": {"a": 5.751, "c": 3.768}, "sites": [["Ba", "2e", 0, 0.5, 0.5], ["Ir", "1a", 0, 0, 0], ["Zn", "1c", 0.5, 0.5, 0], ["N", "1b", 0, 0, 0.5]], "relaxed_in": "r²SCAN+rVV10", "starting_structure": "a calculated one from the Alexandria database"}, "values": {"plasma_frequency_eV": 4.32, "rms_fermi_velocity_1e5_m_per_s": 6.36, "resistivity_times_mean_free_path_1e-16_ohm_m2": 17.6, "lowest_plasma_frequency_eV": 4.21, "highest_plasma_frequency_eV": 4.53, "resistivity_times_mean_free_path_along_best_axis_1e-16_ohm_m2": 16.3, "resistivity_times_mean_free_path_along_worst_axis_1e-16_ohm_m2": 18.3}, "ground_state": {"method": "r²SCAN+rVV10", "program": "dft", "energy_above_hull_meV_per_atom": 47, "magnetic_order": "none"}, "notes_on_the_results": {"notes": ["The plasma frequency is 4.21 eV in the ab plane and 4.53 along c, with a root mean square of 4.32. On their own k-mesh, these sums have 0.44 states per eV and atom at the Fermi level.", "The resistivity times λ is 18.3 × 10⁻¹⁶ Ω m² in the ab plane and 16.3 along c, with a harmonic mean of 17.6."]}, "run_times": {"this_property": ["r²SCAN+rVV10 single point with band energies, 2 runs (5 atoms, 350 k-points): 9 s (bands at 70 k-points) and 9 s (bands at 165 k-points) on 4 vCPUs (AMD EPYC).", "r²SCAN+rVV10 single point with band energies, 3 runs (5 atoms, 350 k-points): from 8 s (bands at 320 k-points) to 11 s (bands at 405 k-points) on 16 vCPUs (AMD EPYC), summing to 27 s.", "BoltzTraP2, band interpolation and Boltzmann transport, 3 runs (5 atoms, 4 bands): from 6 s (70 irreducible k-points) to 9 s (405 irreducible k-points) on 4 vCPUs (AMD EPYC), summing to 22 s.", "Together these used 9.9 vCPU-minutes."]}}